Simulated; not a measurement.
{"formula": "SrEuCu2Sn4", "space_group": "Amm2", "property": "orbital make-up of the electronic states", "method": {"name": "r²SCAN, with Löwdin's projections of the states", "program": "our DFT code", "known_error": "In our tests on 61 crystals, our DFT code and VASP agreed within 0.05 eV on a centre and 1 point on a share nine times in ten, but another choice of orbitals often changes a share by 10 to 60% of itself, and typically moves a centre by 0.1 eV, or by 0.3 for an early metal's d and 0.7 for a metal's p."}, "notes": ["Our DFT code projects the states on free atoms' orbitals, made orthogonal by Löwdin's method, and our own script averages over energy, so counts and shares are approximate.", "A shell's centre is the mean energy of the middle 80% of its filled states, over all its element's atoms, and its marks are the means around their 10% and 90% points. Its count includes its share of the bonds, so a formally empty shell has one too.", "Energies are from the Fermi level, and states are counted down to −12 eV, or −17 for Eu 5d, Sn 5s and Sn 5p. A shell may have gaps between its marks, so its centre is a mean and needn't be a level. Weight in a distant band can pull a mark far out, and the centre too.", "Densities of states are of both spins, and are converged to about 5%, except beside narrow peaks and in dips. Those at the Fermi level are averaged over about 0.1 eV, so beside a steep edge they take in its tail.", "The rest of the states lies in shells that aren't named, such as most elements' outer s, or in no orbital, as between the atoms. Most metals' empty p shells aren't projected on, so their neighbours' counts and shares take in part of that weight.", "The empty d shell of Sr is projected on for the shares, and not for the counts.", "The d shells of Sr and Eu are wide enough to take in part of the neighbours' states, so their weight in the filled states and at the Fermi level can be too high.", "These states are calculated without spin–orbit coupling, which would split Eu 4f and Sn 5p.", "The remaining notes are on the crystal's structure and ground state.", "r²SCAN puts Eu's filled 4f levels too high, which narrows the gap of a compound of divalent Eu or closes it, and its volume can be 5% too small.", "r²SCAN can choose the wrong magnetic order in a metal."], "values": {"filled_shells": {"Eu 5d": {"electrons_per_atom": 1.7, "centre_eV": -2.94, "lower_mark_eV": -8.3, "upper_mark_eV": -0.4}, "Eu 4f": {"electrons_per_atom": 6.9, "centre_eV": -0.35, "lower_mark_eV": -0.5, "upper_mark_eV": -0.3}, "Cu 3d": {"electrons_per_atom": 9.7, "centre_eV": -3.38, "lower_mark_eV": -4.0, "upper_mark_eV": -2.5}, "Sn 5s": {"electrons_per_atom": 1.5, "centre_eV": -7.54, "lower_mark_eV": -9.8, "upper_mark_eV": -2.7}, "Sn 5p": {"electrons_per_atom": 3.0, "centre_eV": -2.76, "lower_mark_eV": -6.5, "upper_mark_eV": -0.7}}, "states_at_the_fermi_level_per_eV_per_atom": 0.36, "mean_states_per_eV_per_atom_in_ranges_from_the_fermi_level": {"−1.5 to 0 eV": 1.02, "−0.3 to 0 eV": 0.84, "0 to 0.3 eV": null, "0 to 1.5 eV": 0.3}, "shares_at_the_fermi_level_percent": {"Sn 5p": 40, "Eu 4f": 20, "Eu 5d": 13, "Sr 4d": 10, "Cu 3d": 7, "Sn 5s": 6, "the rest": 5}, "states_at_the_fermi_level_per_eV_per_atom_of_its_element": {"Sr 4d": 0.28, "Eu 5d": 0.37, "Eu 4f": 0.59, "Cu 3d": 0.095, "Sn 5s": 0.041, "Sn 5p": 0.29}}, "structure": {"cell": {"a": 4.526, "b": 4.559, "c": 19.323}, "sites": [["Sr", "2a", 0, 0, 0], ["Eu", "2b", 0.5, 0, 0.2161], ["Cu", "2a", 0, 0, 0.7827], ["Cu", "2b", 0.5, 0, 0.4321], ["Sn", "2a", 0, 0, 0.357], ["Sn", "2a", 0, 0, 0.652], ["Sn", "2b", 0.5, 0, 0.5653], ["Sn", "2b", 0.5, 0, 0.8562]], "relaxed_in": "r²SCAN", "starting_structure": "a calculated one from the Open Quantum Materials Database"}, "ground_state": {"method": "r²SCAN", "program": "our DFT code", "energy_above_hull_meV_per_atom": 0, "magnetic_order": "antiferromagnetic"}, "notes_on_the_results": {"notes": ["No value is given for the mean density of states from 0 to 0.3 eV, since the k-mesh may be too coarse for it.", "Within 1.5 eV of the Fermi level the density of states, per eV and atom and averaged over about 0.1 eV, is highest (3.84) at −0.35 eV. It stays above half of that from −0.47 to −0.23 eV. Within 1.5 eV of the Fermi level it is lowest (0.22) at +0.80 eV.", "The remaining notes are on the crystal's structure and ground state.", "Spin–orbit coupling takes the ground state's density of states at the Fermi level from 0.36 to 0.44 per eV per atom."]}, "run_times": {"this_property": ["Our DFT code, r²SCAN single point with density of states, 2 runs (16 atoms, 144 k-points, 847-point k-mesh for the density of states, spin-polarised): 2.5 to 2.7 min each on 16 vCPUs (AMD EPYC).", "Of these, the runs added for the analysis of the shells (methods run: r²SCAN) used 43 vCPU-minutes.", "Of these, the runs added for the analysis of the Fermi level (methods run: r²SCAN) used 41 vCPU-minutes.", "A calculation may also rest on runs that weren't added for it."]}}